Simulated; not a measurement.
{"formula": "CsPb2HgBr8", "space_group": "P-1", "property": "relaxed structure and formation energy", "method": {"name": "r²SCAN+rVV10", "program": "dft"}, "notes": ["The hull is built from a list of measured and predicted phases of these elements, in the same method. Most of those were relaxed by a learned potential and then loosely by DFT, which in a few left the potential's cell as it was.", "Without spin–orbit coupling, which lowers free atoms of Tl, Pb, Bi and Po, the cohesive energy is too high.", "The states at the Fermi level are averaged over about 0.1 eV.", "A label such as Br1 counts that element's sites, in the structure's order.", "The formation energy is relative to bcc Cs, fcc Pb, solid Hg and solid Br₂.", "Our list of phases has no other structure of this formula, so none was compared.", "Without a U, r²SCAN+rVV10 can turn an insulating oxide or halide with moments into a metal.", "r²SCAN+rVV10 can give a metal moments that are too large, or that the real one lacks, and can choose the wrong order."], "caution": "Some of these results are doubtful; see the notes after them.", "values": {"formation_energy_eV_per_atom": -0.983, "energy_above_hull_meV_per_atom": 50, "cohesive_energy_eV_per_atom": 2.61, "band_gap_eV": 0.0, "states_at_fermi_level_per_eV_per_atom": 0.04, "unenhanced_sommerfeld_coefficient_mJ_per_K2_per_mol_of_atoms": 0.1, "density_g_per_cm3": 5.79, "volume_Å3_per_atom": 33.14, "magnetic_order": "ferromagnetic", "kind_of_order_is_decided_in_this_method": false, "net_moment_μB_per_formula_unit": 0.12, "formation_energy_with_spin_orbit_eV_per_atom": -0.935, "band_gap_with_spin_orbit_eV": 0.0, "states_at_fermi_level_with_spin_orbit_per_eV_per_atom": null, "dimensions_of_bonding": 3, "is_polar": false, "nearest_neighbours_Å": {"Hg–Br": 2.56, "Pb–Br": 2.84, "Br–Br": 2.93, "Cs–Br": 3.49}, "neighbours": {"Cs": "12 Br at 3.49 to 4.22 Å [distorted CsBr₁₂ icosahedron]", "Pb": "8 Br at 2.84 to 3.55 Å", "Hg": "6 Br (2 at 2.56, 2 at 2.96 and 2 at 3.01 Å, the nearest two 180° apart)", "Br1": "1 Hg at 2.56 Å, 2 Pb at 3.15 and 3.55 Å and 1 Cs at 3.75 Å", "Br2": "1 Hg at 3.01 Å, 3 Pb (1 at 3.02, 1 at 3.19 and 1 at 3.35 Å) and 1 Cs at 4.09 Å", "Br3": "2 Br at 2.93 and 2.97 Å, 2 Pb at 3.21 and 3.31 Å and 2 Cs at 3.99 and 4.22 Å", "Br4": "1 Pb at 2.84 Å, 1 Hg at 2.96 Å (Pb–Br–Hg 86°) and 2 Cs at 3.49 and 3.58 Å"}, "shortest_distances_of_other_pairs_Å": {"Pb–Hg": 3.94}, "lowest_mixture_of_other_formulas": [{"formula": "CsPb2Br5", "space_group": "I4/mcm", "share_of_atoms": 0.444, "formation_energy_eV_per_atom": -1.345, "structure_is_from": "the Materials Project"}, {"formula": "HgBr2", "space_group": "Cmc2_1", "share_of_atoms": 0.25, "formation_energy_eV_per_atom": -0.542, "structure_is_from": "the Materials Project"}, {"formula": "PbBr2", "space_group": "Pnma", "share_of_atoms": 0.167, "formation_energy_eV_per_atom": -1.055, "structure_is_from": "the Materials Project"}, {"formula": "CsBr4", "space_group": "P2_1/c", "share_of_atoms": 0.139, "formation_energy_eV_per_atom": -0.894, "structure_is_by_analogy": true}], "energy_above_that_mixture_meV_per_atom": 50}, "structure": {"cell": {"a": 5.896, "b": 7.668, "c": 9.348, "alpha": 89.76, "beta": 108.97, "gamma": 95.48}, "sites": [["Cs", "1a", 0, 0, 0], ["Pb", "2i", 0.3144, 0.584, 0.6822], ["Hg", "1b", 0, 0, 0.5], ["Br", "2i", 0.1477, 0.7652, 0.3672], ["Br", "2i", 0.2214, 0.3157, 0.3821], ["Br", "2i", 0.2514, 0.5025, 0.0055], ["Br", "2i", 0.3904, 0.9404, 0.7837]], "relaxed_in": "r²SCAN+rVV10", "before_relaxation": {"source": "a calculated one from the Alexandria database", "space_group": "P-1", "cell": {"a": 5.763, "b": 8.616, "c": 9.965, "alpha": 95.79, "beta": 105.57, "gamma": 93.89}, "sites": [["Cs", "1a", 0, 0, 0], ["Pb", "2i", 0.3124, 0.5471, 0.7037], ["Hg", "1b", 0, 0, 0.5], ["Br", "2i", 0.0963, 0.8043, 0.3286], ["Br", "2i", 0.2017, 0.3818, 0.394], ["Br", "2i", 0.2494, 0.5022, 0.0036], ["Br", "2i", 0.3899, 0.8772, 0.7713]]}}, "notes_on_the_results": {"notes": ["DFT reaches this structure both by itself and after a learned potential has taken the relaxation's first steps. No distortion of lower symmetry was looked for, except any that an order of spins or orbitals brings, so the crystal may be unstable against one.", "The values with spin–orbit coupling rest on a further run, with no atom moved and the spins started along c. All the others leave it out. In our tests on four compounds of Pb, formation energies lay 0.12 eV per atom below measured enthalpies on average without the coupling, and 0.03 below with it. Its states at the Fermi level have no value with spin–orbit coupling, since the further runs, on their own k-points, don't agree well enough with the ground state.", "The crystal's relaxation moved far from the starting structure.", "Through its 8 Br, Pb shares faces with 1 Pb and 1 Hg, edges with 2 Pb and 1 Hg, and corners with 2 Pb and 1 Hg. Through its 6 Br, Hg shares faces with 2 Pb, edges with 2 Pb, and corners with 2 Pb. That count leaves out Cs.", "The magnetic order is undecided, since no order with opposed spins was tried.", "Its Fermi level lies about 1.3 eV below a gap of about 0.9 eV, with 1 hole between them for every 12 atoms."], "on_the_method": {"known_error": "On compounds with a large volume per atom in our tests, it missed measured formation enthalpies by 0.06 eV per atom and volumes by 1.7% on average. Its competing phases and elements may have used any of our builds. Put on one zero, their energies agreed within 0.13 meV per atom in nine of ten, but about one magnetic run in fifty ended in another state."}}, "run_times": {"relaxation_and_ground_state": ["The learned potential PET-MAD, first guess at the structure, which DFT may not use (12 atoms): 11 s on 4 vCPUs (AMD EPYC).", "r²SCAN+rVV10 single point, 5 runs (12 atoms): from 7 s (60 k-points, spin-polarised, light settings) to 12 s (32 k-points, spin-polarised) on 16 vCPUs (Intel Xeon), summing to 44 s.", "r²SCAN+rVV10 relaxation, 6 runs (12 atoms): from 9 s (45 k-points, spin-polarised, 2 steps) to 1.9 min (108 k-points, spin-polarised, 12 steps) on 16 vCPUs, summing to 3.3 min.", "r²SCAN+rVV10 single point with band energies (12 atoms, 256 k-points, bands at 334 k-points, spin-polarised): 85 s on 16 vCPUs (Intel Xeon).", "r²SCAN+rVV10 single point with density of states (12 atoms, 60 k-points, 480-point k-mesh for the density of states, spin-polarised): 43 s on 16 vCPUs (Intel Xeon).", "r²SCAN+rVV10+SOC single point with density of states (12 atoms, 60 k-points, 480-point k-mesh for the density of states): 44 s on 16 vCPUs (AMD EPYC).", "Together these used 1.9 vCPU-hours."]}}